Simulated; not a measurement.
{"material": "amorphous InGaZnO₄", "defect": "Li in place of Zn", "method": "These results are calculated by density functional theory, in the hybrid HSE06 unless a key names another functional. The film is modelled by 6 periodic cells, with no surface, which were chosen from 8 for a low energy and a wide gap. First the learned potential PET-MAD-S 1.6 quenched them from the melt at about 60 K/ps, with springs to keep hot anions from pairing. r²SCAN then aged each by keeping whichever of over 100 local disturbances lowered it, and r²SCAN+rVV10 relaxed it to zero stress. Plain r²SCAN then relaxed its atoms once more. Each site is a random Zn atom of a cell. The film only relaxes about the defect, and isn't melted or annealed with it, so an impurity that was there during growth may be bonded otherwise. Our plane-wave PAW DFT code relaxed each charge at fixed volume and spin, first in r²SCAN (500 eV) from distorted starts and from the neighbouring charges' structures, and then in HSE06 (450 eV) from the best of those, at the k-point (¼, ¼, ¼), with Γ too for the band edges. Spin–orbit coupling and zero-point motion are left out. Charged cells have Kumagai and Oba's correction, and vertical levels that of Gake et al., both in our own code, with the film's dielectric constants from perturbation theory in r²SCAN, at Γ in one to three of its cells.", "known_error": "In our tests, mostly on vacancies, H and main-group guests in oxides and nitrides, a site's thermodynamic level in HSE06 moved by 0.05 eV in VASP at the same structures (root mean square), by 0.2 in a cell four times as large, and by 0.2 with 60% more starts, which moved a mean of six sites by 0.1. Most hardly moved, and a few by 1 eV or more. Those starts moved HSE06's vertical levels by 0.4 eV, and formation energies in both HSE06 and r²SCAN by 0.2, apart from two sites in Si₃N₄. Where we compared them, HSE06's gaps of such cells lay from about 1.5 eV under measured ones (SiO₂ and AlN) to about 1 over (Nb₂O₅), so whether a level near an edge is in a real film's gap isn't settled.", "check_against_measurements": "In HSE06, eleven vertical levels in amorphous oxides were 0.9 eV from measured absorption, photoemission and detrapping energies (root mean square), which misses our bar of 0.6, though an absorption also has the attraction that these leave out. The error in a change was 1.2 eV, against 2.1 for predicting none. HSE06's thermodynamic levels in two silicate glasses failed against redox potentials in melts: under 80% of pairs were in order, and changes were worse than predicting none. A melt compensates each charge and these cells don't, and the errors follow the defect's charge, by about 1 eV for each unit.", "definitions": "A level is the Fermi level at which two relaxed charges are equal in energy, whatever barrier lies between them. A vertical level keeps the atoms of its first charge, and has no attraction between electron and hole. Each method's edges are its own highest filled and lowest empty levels of the same cell with nothing added. They can be tail states, and they and the film's own traps can lie on the miscoordinated atoms that a fast quench leaves. U is the level at which a charge gains an electron less that at which it loses one. It is given only at sites where every carrier is on or beside the defect, and the spin on the Li changes in both steps with no bond between anions made or broken, so its mean needn't be the difference of the mean levels. A carrier counts as spread if under about half of it lies in a sphere of 15 atoms' volume. So small a cell can't hold a shallow, hydrogen-like state. A state with no unpaired electron is spin-restricted. Each method has its own state of each charge, which is the lowest that it found, except that one with a spread carrier has to be 0.7 eV lower to count, and one with a carrier trapped elsewhere 0.5 eV. Charges that weren't tried can be lower, as the film itself can trap further carriers. A bond is any contact within 0.45 Å of the covalent radii's sum that no third atom bridges at over 80°. Formation energies have the Fermi level at the method's own valence edge, and exchange atoms with bcc Li and hcp Zn. They leave out what the glass itself gained, where undoing the defect shows a gain. If the Li held all the change, its formal valence would be the charge plus 2. An atom's spin or share is that in its Voronoi cell.", "charges_tried": ["0", "−1"], "site": "1 of 6", "place_angstrom": [9.68, 1.3, 8.42], "bonds_of_the_Zn_that_was_there_in_r2scan": "O at 1.95, O at 2.06, O at 2.07, O at 2.10, O at 2.13 Å", "the_host_cells_atoms_by_number_of_bonds_in_r2scan": {"Ga": {"4": 6, "5": 8, "6": 1}, "In": {"5": 6, "6": 9}, "O": {"2": 1, "3": 20, "4": 38, "5": 1}, "Zn": {"4": 11, "5": 3, "6": 1}}, "structure_before_relaxing_made_from_the_r2scan_host": {"lattice_angstrom": [[10.942, -0.154, -0.306], [-0.154, 10.827, 0.158], [-0.302, 0.157, 10.75]], "positions_angstrom": {"Ga1": [3.92, 10.62, 8.98], "Ga2": [4.67, 2.75, 1.48], "Ga3": [8.18, 0.43, 5.32], "Ga4": [5.01, 9.77, 6.33], "Ga5": [0.41, 10.18, 9.8], "Ga6": [4.98, 7.7, 8.51], "Ga7": [7.88, 6.59, 10.1], "Ga8": [2.89, 10.76, 1.01], "Ga9": [5.82, 5.01, 3.67], "Ga10": [0.45, 5.38, 10.34], "Ga11": [8.26, 3.6, 6.56], "Ga12": [8.92, 6.56, 2.73], "Ga13": [6.26, 7.88, 3.9], "Ga14": [7.44, 6.81, 6.64], "Ga15": [8.37, 9.06, 1.46], "In16": [-0.2, 1.94, 5.29], "In17": [5.55, 2.37, 5.08], "In18": [5.66, 10.84, 2.97], "In19": [5.35, 5.43, 0.11], "In20": [1.69, 7.91, 7.05], "In21": [1.86, 0.28, 6.72], "In22": [2.35, 1.67, 3.27], "In23": [3.07, 6.03, 2.58], "In24": [0.12, 4.09, 2.6], "In25": [2.75, 7.51, -0.29], "In26": [2.45, 4.02, 5.53], "In27": [0.57, 8.9, 2.4], "In28": [7.82, 9.44, 8.82], "In29": [8.68, 3.73, 10.2], "In30": [10.15, 1.23, 0.97], "O31": [9.84, 9.07, 9.24], "O32": [10.08, 5.34, 3.38], "O33": [4.79, 6.64, 4.02], "O34": [7.09, 9.92, 10.76], "O35": [3.82, 6.34, 9.24], "O36": [3.52, 3.52, 7.54], "O37": [9.29, 3.31, 8.1], "O38": [1.39, 9.42, 11.23], "O39": [9.79, 8.13, 3.26], "O40": [4.58, 4.26, 5.17], "O41": [9.6, 5.67, 9.81], "O42": [1.33, 4.12, 9.21], "O43": [6.87, 3.57, 4.03], "O44": [8.33, 0.29, 7.45], "O45": [0.33, 1.56, 7.42], "O46": [2.93, 1.9, 1.26], "O47": [1.66, 6.07, 0.93], "O48": [4.3, 7.04, 1.15], "O49": [4.81, 9.42, 4.46], "O50": [6.53, 3.07, 7.01], "O51": [3.78, 11.0, 7.17], "O52": [2.11, 4.25, 3.4], "O53": [8.77, 2.26, 5.42], "O54": [2.21, -0.34, 2.62], "O55": [9.93, 10.03, 1.48], "O56": [2.04, 1.89, 5.3], "O57": [8.43, 5.36, 6.09], "O58": [6.29, 0.52, 5.81], "O59": [7.02, 4.96, 10.36], "O60": [2.82, 0.84, 9.75], "O61": [5.72, 6.28, 7.21], "O62": [6.14, 7.41, 10.08], "O63": [4.22, 3.69, 10.53], "O64": [6.76, 8.94, 2.45], "O65": [2.45, 5.96, 6.43], "O66": [1.06, 6.87, 9.0], "O67": [7.18, 8.17, 5.47], "O68": [4.83, 4.52, 2.15], "O69": [5.95, 9.24, 7.88], "O70": [6.26, 1.79, 1.43], "O71": [7.18, 6.3, 3.23], "O72": [4.48, 1.68, 3.42], "O73": [1.47, 9.47, 5.53], "O74": [0.13, 1.08, 10.25], "O75": [8.47, 7.42, 11.72], "O76": [7.66, 0.65, 3.5], "O77": [-0.36, 7.47, 6.56], "O78": [9.75, 10.63, 5.23], "O79": [3.97, 8.96, 9.68], "O80": [1.44, 9.65, 8.36], "O81": [11.18, 1.84, 2.84], "O82": [5.44, 1.08, 9.13], "O83": [4.58, 10.18, 1.33], "O84": [0.31, 4.06, 5.92], "O85": [2.0, 7.68, 3.3], "O86": [8.15, 7.33, 8.29], "O87": [9.11, 3.06, 1.6], "O88": [3.84, 8.24, 6.88], "O89": [8.72, 1.49, -0.64], "O90": [0.32, 3.55, 0.58], "Zn91": [0.23, 3.51, 7.78], "Zn92": [1.79, 2.4, -0.31], "Zn93": [5.19, 4.44, 7.19], "Zn94": [7.72, 2.47, 2.73], "Zn95": [6.65, 0.99, 10.67], "Zn96": [2.66, 5.19, 8.29], "Zn97": [6.65, 1.21, 7.69], "Zn98": [10.31, 8.85, 5.02], "Zn99": [5.57, 8.6, 0.63], "Zn100": [10.29, 5.62, 5.32], "Zn101": [4.0, 2.49, 9.1], "Zn102": [2.89, 9.17, 4.14], "Zn103": [4.2, 6.64, 5.83], "Zn104": [10.15, 7.34, 8.29], "Li105": [9.68, 1.3, 8.42]}}, "gap_in_hse06_ev": 2.77, "gap_in_r2scan_ev": 1.57, "levels": [{"charges": "0/−1", "above_valence_edge_in_hse06_ev": 0.52, "below_conduction_edge_in_hse06_ev": 2.25, "above_valence_edge_in_r2scan_ev": 0.15, "notes_on_hse06": ["Here the spin changes on the atoms beside the Li, and hardly on the Li itself."]}], "vertical_levels": [{"from_charge": "0", "to_charge": "−1", "above_valence_edge_in_hse06_ev": 2.58, "below_conduction_edge_in_hse06_ev": 0.19}], "states_in_hse06": [{"charge": "0", "unpaired_electrons": 1, "carriers": "on or beside the defect", "lowest_of_the_charges_tried_at_fermi_levels": "below 0.52 eV", "formation_energy_in_r2scan_ev": 0.73, "bonds_of_the_added_Li": "O at 1.90, O at 2.02, O at 2.15, O at 2.18 Å", "atoms_with_most_spin": [{"atom": "O37", "spin": 0.91, "from_the_added_atom_angstrom": 2.5, "bonds": "Zn at 2.00, In at 2.33 Å"}], "other_minima": [{"uncorrected_energy_over_this_in_hse06_ev": -0.31, "unpaired_electrons": 1, "carriers": "some trapped elsewhere in the film"}, {"uncorrected_energy_over_this_in_hse06_ev": 0.09, "unpaired_electrons": 1}], "unpaired_electrons_tried_in_either_method": [1], "starts": {"HSE06": 4, "r²SCAN": 9}, "largest_force_ev_per_angstrom": 0.022, "relaxed_positions_of_atoms_that_moved_over_0.15_angstrom": {"Ga11": [7.98, 3.71, 5.93], "In17": [5.4, 2.31, 5.13], "O37": [9.16, 3.53, 8.02], "O43": [6.91, 3.58, 4.21], "Zn91": [0.12, 3.4, 7.79], "Zn97": [6.8, 1.33, 7.7], "Li105": [9.74, 1.11, 8.4]}}, {"charge": "−1", "unpaired_electrons": 0, "lowest_of_the_charges_tried_at_fermi_levels": "above 0.52 eV", "formation_energy_in_r2scan_ev": 0.88, "correction_included_in_hse06_ev": 0.26, "bonds_of_the_added_Li": "O at 1.91, O at 2.01, O at 2.10, O at 2.15, O at 2.37 Å", "unpaired_electrons_tried_in_either_method": [0], "starts": {"HSE06": 2, "r²SCAN": 6}, "largest_force_ev_per_angstrom": 0.01, "relaxed_positions_of_atoms_that_moved_over_0.15_angstrom": {"O74": [0.22, 1.07, 10.4]}}]}